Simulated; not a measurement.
{"formula": "KAgSe", "space_group": "P6_3/mmc", "property": "orbital make-up of the electronic states", "method": {"name": "r²SCAN+rVV10, with Löwdin's projections of the states", "program": "our DFT code", "known_error": "In our tests on 61 crystals, our DFT code and VASP agreed within 0.05 eV on a centre and 1 point on a share nine times in ten, but another choice of orbitals often changes a share by 10 to 60% of itself, and typically moves a centre by 0.1 eV, or by 0.3 for an early metal's d and 0.7 for a metal's p."}, "notes": ["Our DFT code projects the states on free atoms' orbitals, made orthogonal by Löwdin's method, and our own script averages over energy, so counts and shares are approximate.", "A shell's centre is the mean energy of the middle 80% of its filled states, over all its element's atoms, and its marks are the means around their 10% and 90% points. Its count includes its share of the bonds, so a formally empty shell has one too.", "Energies are from the valence-band top, and states are counted down to −12 eV, or −17 for K 3p and Se 4p. A shell may have gaps between its marks, so its centre is a mean and needn't be a level. Weight in a distant band can pull a mark far out, and the centre too.", "The shares of the highest filled and the lowest empty state are means over any states that are degenerate with them. Those within 0.3 eV can differ, since a flatter band nearby can outweigh that state.", "These states are calculated without spin–orbit coupling, which would split Se 4p.", "The remaining notes are on the crystal's structure and ground state.", "r²SCAN+rVV10 puts Cu's and Ag's filled d levels too high, so such a compound's gap is typically 0.6 to 1.1 eV too narrow, and can close."], "caution": "Some of these results are doubtful; see the notes after them.", "values": {"filled_shells": {"K 3p": {"electrons_per_atom": 6.0, "centre_eV": -14.13, "lower_mark_eV": -14.2, "upper_mark_eV": -14.0}, "Ag 4d": {"electrons_per_atom": 9.8, "centre_eV": -4.13, "lower_mark_eV": -5.0, "upper_mark_eV": -2.6}, "Se 4p": {"electrons_per_atom": 5.1, "centre_eV": -2.51, "lower_mark_eV": -5.0, "upper_mark_eV": -1.1}}, "shares_within_0.3_eV_of_the_valence_band_top_percent": {"Se 4p": 70, "Ag 4d": 26, "the rest": 4}, "shares_within_0.3_eV_of_the_conduction_band_bottom_percent": {"Se 4p": 9, "Ag 4d": 4, "the rest": 88}, "shares_of_the_highest_filled_state_percent": {"Se 4p": 71, "Ag 4d": 26, "the rest": 3}, "shares_of_the_lowest_empty_state_percent": {"Ag 4d": 3, "the rest": 97}}, "structure": {"cell": {"a": 4.523, "c": 8.952}, "sites": [["K", "2a", 0, 0, 0], ["Ag", "2c", "1/3", "2/3", 0.25], ["Se", "2d", "1/3", "2/3", 0.75]], "relaxed_in": "r²SCAN+rVV10", "starting_structure": "a calculated one from the Alexandria database"}, "ground_state": {"method": "r²SCAN+rVV10", "program": "our DFT code", "energy_above_hull_meV_per_atom": 0, "magnetic_order": "none"}, "notes_on_the_results": {"notes": ["The highest energy at which K 3p holds most of the states is −14.03 eV, and the next band begins 0.95 eV above that.", "At the conduction-band bottom the band is so light that few k-points lie near it, so the shares within 0.3 eV of it may be off by 10 points.", "The rest of the states lies in shells that aren't named, such as most elements' outer s, or in no orbital, as between the atoms. At the conduction-band bottom it is so large that the named shells are a poor description. Most metals' empty p shells aren't projected on, so their neighbours' counts and shares take in part of that weight."]}, "run_times": {"this_property": ["Our DFT code, r²SCAN+rVV10 single point with density of states (6 atoms, 256 k-points, 1,372-point k-mesh for the density of states): 14 s on 16 vCPUs (Intel Xeon)."]}}